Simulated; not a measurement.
{"formula": "ZnBr2", "space_group": "I4_1/acd", "property": "relaxed structure and ground state", "method": {"name": "r²SCAN+D3", "program": "dft", "in_general": "The crystal is relaxed with density functional theory in a plane-wave PAW code, using r²SCAN+D3, with spin. That is r²SCAN, a meta-GGA functional, with the D3(BJ) correction for dispersion forces. DFT starts from a learned potential's guess (PET-MAD or PET-OMat) where that lies near the starting structure, and from the starting structure too where the guess goes far. A few collinear magnetic orders are tried wherever a moment survives, and the relaxation keeps the starting symmetry unless such an order lowers it. All this is at 0 K, for perfectly ordered crystals, without zero-point energy, spin–orbit coupling or a Hubbard U. D3 adds an attraction between pairs of atoms, whose strength goes by their elements and their numbers of neighbours. It is used with Becke–Johnson damping and without its three-body term. D4 has one, but its pair terms differ too, since they depend on charges and have other fitted numbers. In the binding between layers, chains or molecules, that difference outweighed the triples in about half of 38 crystals that we compared. For some elements the pairs' strength can change abruptly with the number of neighbours, which put steps of up to 75 meV per atom in the energies of their measured crystals as we scaled the cells. Such steps turned up with Cr, Mn, Fe, Co, Ni, Ge, Mo, Tc, Ru, Pd, In, Sn, W, Re, Tl and Pb, though seldom with some of them."}, "values": {"volume_Å3_per_atom": 28.97, "density_g_per_cm3": 4.3, "formation_energy_eV_per_atom": -1.012, "band_gap_eV": 3.82, "least_direct_gap_eV": 3.82, "magnetic_order": "none"}, "structure": {"origin_choice": 2, "cell": {"a": 11.289, "c": 21.822}, "sites": [["Zn", "32g", 0.1143, 0.1244, 0.3127], ["Br", "16d", 0, 0.25, 0.0043], ["Br", "16e", 0.2396, 0, 0.25], ["Br", "32g", 0.0099, 0.0004, 0.8755]], "relaxed_in": "r²SCAN+D3", "starting_structure": "a measured one from the Crystallography Open Database", "before_relaxation": {"space_group": "I4_1/acd", "origin_choice": 2, "cell": {"a": 11.389, "c": 21.773}, "sites": [["Zn", "32g", 0.1112, 0.1243, 0.3123], ["Br", "16d", 0, 0.25, 0.0043], ["Br", "16e", 0.2366, 0, 0.25], ["Br", "32g", 0.0135, 0.0028, 0.8754]]}}, "measured": ["Measured at an unlisted temperature: a = 11.389 Å and c = 21.773 Å (Zeitschrift für Kristallographie 166, 189, 1984; COD 8104393). The relaxed volume is 1.5% smaller. In the measured cell, the relaxed fractional coordinates put every atom within 0.05 Å of its measured place."], "notes_on_the_results": {"notes": ["Relaxed ZnBr₂: space group I4_1/acd, 48 atoms in the primitive cell, 28.97 Å³ per atom, 4.30 g/cm³", "Neighbours: Zn has 4 Br (2 at 2.41 and 2 at 2.42 Å) [ZnBr₄ tetrahedron, angles 105 to 112°]. Br1 has 2 Zn at 2.41 Å (105° apart). Br2 has 2 Zn at 2.42 Å (108° apart). Br3 has 2 Zn at 2.41 and 2.42 Å (105° apart). The shortest Zn–Zn distance is 3.83 Å.", "DFT ends in this structure both from the starting structure and from a learned potential's guess.", "Formation energy: −1.012 eV per atom, from hcp Zn (space group P6_3/mmc) and solid Br₂ (space group Cmce).", "Magnetism: no moments survive from a start with parallel spins.", "Band gap (r²SCAN+D3): 3.82 eV, direct, at Γ."]}, "run_times": {"this_calculation": ["The learned potential PET-MAD, first guess at the structure, which DFT may not use (48 atoms): 23 s on 4 vCPUs (AMD EPYC).", "r²SCAN+D3 single point, 3 runs (48 atoms): from 20 s (2×2×2 k-mesh, spin-polarised) to 43 s (32 k-points) on 16 vCPUs, summing to 86 s.", "r²SCAN+D3 relaxation, 2 runs (48 atoms): 18 s (9 k-points, 3 steps) and 22 s (2×2×2 k-mesh, 6 steps) on 16 vCPUs.", "r²SCAN+D3 single point with band energies, 2 runs (48 atoms, 2×2×2 k-mesh): 11 s (bands at 3 k-points) and 47 s (bands at 20 k-points) on 16 vCPUs (Intel Xeon).", "s-dftd3, D3 dispersion energies at several volumes (48 atoms): 1 s on 4 vCPUs (AMD EPYC).", "Together these used 51 vCPU-minutes."]}}